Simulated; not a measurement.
{"formula": "Co2NiZnN", "space_group": "P4/mmm", "property": "plasma frequency and Fermi velocity", "method": {"name": "r²SCAN", "program": "The DFT code and BoltzTraP2 26.3.1", "known_error": "In our tests on 28 metals, its plasma frequencies missed the measured ones by 13% in the median and were mostly too high, most of all in the magnets Fe and FeSn, at 1.7 and 2.6 times the measured."}, "notes": ["BoltzTraP2 interpolated the bands from 356 irreducible k-points. The sums over the Fermi surface are at 300 K, without spin–orbit coupling. The plasma frequency is Drude's, unscreened. All electrons are taken to have one mean free path λ, which isn't calculated. Correlations that make electrons heavier are left out.", "These are the figures of the magnetic order that is given, and can change much with that order.", "The remaining notes are on the crystal's structure and ground state.", "r²SCAN can give a metal moments that are too large, or that the real one lacks, and can choose the wrong order.", "r²SCAN puts the magnetic metals Cr, Fe and Co too low in energy beside many of their compounds, so this crystal's energy above the hull may be too high."], "structure": {"cell": {"a": 3.729, "c": 3.741}, "sites": [["Co", "2e", 0, 0.5, 0.5], ["Ni", "1a", 0, 0, 0], ["Zn", "1c", 0.5, 0.5, 0], ["N", "1b", 0, 0, 0.5]], "relaxed_in": "r²SCAN", "starting_structure": "a calculated one from the Alexandria database"}, "values": {"plasma_frequency_eV": 2.96, "rms_fermi_velocity_1e5_m_per_s": 3.0, "resistivity_times_mean_free_path_1e-16_ohm_m2": 19.8, "lowest_plasma_frequency_eV": 2.92, "highest_plasma_frequency_eV": 2.98, "resistivity_times_mean_free_path_along_best_axis_1e-16_ohm_m2": 19.6, "resistivity_times_mean_free_path_along_worst_axis_1e-16_ohm_m2": 20.3, "spin_polarisation_of_current_percent": 25}, "ground_state": {"method": "r²SCAN", "program": "dft", "energy_above_hull_meV_per_atom": 16, "magnetic_order": "ferromagnetic"}, "notes_on_the_results": {"notes": ["The plasma frequency is 2.98 eV in the ab plane and 2.92 along c, with a root mean square of 2.96.", "The resistivity times λ is 19.6 × 10⁻¹⁶ Ω m² in the ab plane and 20.3 along c, with a harmonic mean of 19.8.", "The mean plasma frequency is 2.34 eV for the majority spin and 1.81 eV for the minority spin, which add in squares. In these sums the two spins have 0.07 and 0.32 states per eV and atom, with root-mean-square velocities of 5.48 and 2.04 × 10⁵ m/s. With one relaxation time, the current's spin polarisation is 25%, in favour of the majority spin."]}, "run_times": {"this_property": ["r²SCAN single point with band energies (5 atoms, 1,694 k-points, bands at 144 k-points, spin-polarised): 16 s on 4 vCPUs (AMD EPYC).", "r²SCAN single point with band energies, 2 runs (5 atoms, 1,694 k-points, spin-polarised): 9 s (bands at 356 k-points) and 11 s (bands at 320 k-points) on 16 vCPUs (AMD EPYC).", "BoltzTraP2, band interpolation and Boltzmann transport, 2 runs (5 atoms, 7 bands): 9 s (144 irreducible k-points) and 13 s (356 irreducible k-points) on 4 vCPUs (AMD EPYC).", "Together these used 7.9 vCPU-minutes."]}}